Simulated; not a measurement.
{"formula": "BaCoRhAs2", "space_group": "I-4m2", "property": "Bader charges", "method": {"name": "r²SCAN, with Bader's analysis of the density", "program": "our DFT code", "known_error": "In our tests on over 100 crystals, our DFT code's and VASP's mean charges of an element differed by 0.01 e in the median, and by about 0.3 e at most, in perchlorates, where our DFT code's match a calculation with all the electrons."}, "notes": ["A Bader charge is not an oxidation state: in a salt it's usually smaller, and in an alloy it also counts how the atoms share the space.", "Our own script averages the atoms' charges, and gives any maximum of the density on a bond between two like atoms of a non-metal or metalloid to those atoms.", "Electrons between the atoms, as in an electride, count as an atom's unless the density has a maximum there.", "The remaining notes are on the crystal's structure and ground state.", "r²SCAN puts the magnetic metals Cr, Fe and Co too low in energy beside many of their compounds, so one that has been made can seem unstable, most of all where that element is among its competing phases.", "r²SCAN can give a metal moments that are too large, or that the real one lacks, and can choose the wrong order."], "values": {"mean_charges_e": {"Ba": 1.32, "Co": 0.25, "Rh": -0.38, "As": -0.6}, "mean_basin_volumes_Å3": {"Ba": 26.3, "Co": 13.3, "Rh": 18.9, "As": 23.1}}, "structure": {"cell": {"a": 4.092, "c": 12.52}, "sites": [["Ba", "2a", 0, 0, 0], ["Co", "2c", 0, 0.5, 0.25], ["Rh", "2d", 0, 0.5, 0.75], ["As", "4e", 0, 0, 0.3497]], "relaxed_in": "r²SCAN", "starting_structure": "a calculated one from the Alexandria database"}, "ground_state": {"method": "r²SCAN", "program": "our DFT code", "energy_above_hull_meV_per_atom": 4, "magnetic_order": "antiferromagnetic"}, "run_times": {"this_property": ["Our DFT code, r²SCAN single point with Bader charges (10 atoms, 432 k-points, spin-polarised): 89 s on 16 vCPUs (AMD EPYC)."]}}